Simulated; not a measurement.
{"formula": "BaSn2Bi", "space_group": "Cmcm", "property": "electric field gradients and quadrupole couplings", "method": {"name": "r²SCAN+rVV10", "program": "dft", "known_error": "In our tests on 74 crystals, 83 quadrupole couplings of various elements lay typically 10% from the measured ones, and within 25% four times in five, though small ones can be far off."}, "notes": ["The gradients are for atoms at rest. Vzz is the tensor's principal value of largest size. A coupling is the size of eQVzz/h, for the isotope's tabulated quadrupole moment Q (Stone, IAEA, INDC(NDS)-0833, 2021, and for Bi arXiv:2503.19488). The gradients are calculated with harder PAW data than usual, which can change the gradients at elements other than Bi by about a tenth.", "Spin–orbit coupling is left out, which can move the gradients at and beside Sn and Bi. In our tests it moved some heavy elements' by next to nothing, and Bi's in Bi₂Se₃ by over half."], "caution": "Some of these results are doubtful; see the notes after them.", "values": {"sites": {"Ba": {"Vzz_1e21_V_per_m2": -0.56, "asymmetry": 0.34, "isotope": "137Ba", "quadrupole_coupling_size_MHz": 3.18, "highest_NQR_line_MHz": 1.62}, "Sn": {"Vzz_1e21_V_per_m2": 7.31, "asymmetry": 0.56}, "Bi": {"Vzz_1e21_V_per_m2": -60.2, "asymmetry": 0.99, "isotope": "209Bi", "quadrupole_coupling_size_MHz": 614, "highest_NQR_line_MHz": 93.8}}}, "structure": {"cell": {"a": 5.425, "b": 13.043, "c": 7.77}, "sites": [["Ba", "4c", 0, 0.1283, 0.25], ["Sn", "8f", 0, 0.3956, 0.0593], ["Bi", "4c", 0, 0.8453, 0.25]], "relaxed_in": "r²SCAN+rVV10", "starting_structure": "a calculated one from the Alexandria database"}, "ground_state": {"method": "r²SCAN+rVV10", "program": "dft", "energy_above_hull_meV_per_atom": 62, "magnetic_order": "none"}, "notes_on_the_results": {"notes": ["By Löwdin's projections, Bi's p orbital along the axis of Vzz holds 1.28 electrons, and the two across it 0.97 each on average. These counts move charge from anions to cations, so they compare only between sites with like neighbours, and to about 0.03 electron. In our tests such counts followed large changes of a gradient, but not always those of about 10%.", "At Ba and Sn, a coarser mesh of k-points may change the gradient by up to a quarter, or by 0.04 × 10²¹ V/m² where it is small.", "Where the asymmetry is near 1, Vzz's sign and axis say little.", "The remaining notes are on the crystal's structure and ground state.", "Another structure of this formula, one from the Materials Project in space group Cm, lies 28 meV per atom below the crystal."]}, "run_times": {"this_property": ["r²SCAN+rVV10 single point with electric field gradients, 2 runs (8 atoms, 800 eV cutoff): 25 s (756 k-points) and 91 s (1,536 k-points) on 16 vCPUs.", "r²SCAN+rVV10 single point (8 atoms, 320 k-points): 15 s on 16 vCPUs (Intel Xeon).", "Together these used 35 vCPU-minutes."]}}